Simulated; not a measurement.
{"formula": "LiBa4Ga5Se12", "space_group": "P-42_1c", "property": "the gap in a hybrid made for molecules, with unscreened exchange at long range", "method": {"name": "a long-range corrected hybrid, starting from the crystal as relaxed in r²SCAN+rVV10", "program": "dft", "settings": {"hybrid": "LC-wPBE"}, "run_in": "LC-ωPBE", "as_run": ["The DFT code calculated the crystal as relaxed in r²SCAN+rVV10, with no atom moved, in LC-ωPBE, which has no exact exchange at short range and 100% at long range, on PBE."], "in_general": "CAM-B3LYP (Yanai et al., 2004) and LC-ωPBE (Vydrov and Scuseria, 2006) lack a crystal's screening. Spin–orbit coupling and zero-point motion are left out. Allowing for those, in our tests CAM-B3LYP's gaps were 1 to 3 eV too wide in semiconductors and main-group oxides, and LC-ωPBE's 4 to 5, reaching 5 and 7 with partly filled d shells. CAM-B3LYP was within about 1 eV in alkali halides and alkaline-earth fluorides. The DFT code gives the levels and the moments. Our own scripts find the band edges, taking levels between the k-mesh's points from a like hybrid of shorter range."}, "notes": ["The DFT code calculated the crystal as relaxed in r²SCAN+rVV10, with no atom moved, in LC-ωPBE, which has no exact exchange at short range and 100% at long range, on PBE."], "structure": {"cell": {"a": 13.612, "c": 6.525}, "sites": [["Li", "2a", 0, 0, 0], ["Ba", "8e", 0.0209, 0.3062, 0.0498], ["Ga", "2b", 0, 0, 0.5], ["Ga", "8e", 0.1431, 0.7557, 0.5527], ["Se", "8e", 0.0136, 0.6418, 0.5485], ["Se", "8e", 0.095, 0.9032, 0.7355], ["Se", "8e", 0.197, 0.7938, 0.2099]], "relaxed_in": "r²SCAN+rVV10", "starting_structure": "a measured one from the Crystallography Open Database"}, "values": {"band_gap_by_LC-ωPBE_in_eV": 7.65}, "notes_on_the_results": {"notes": ["Band gap (LC-ωPBE): 7.65 eV, direct, at Γ. r²SCAN+rVV10's own gap is 2.43 eV, and direct."]}, "run_times": {"this_calculation": ["LC-ωPBE single point (44 atoms, 4 k-points): 3.9 min on 32 vCPUs (AMD EPYC).", "The DFT code, double-range-separated hybrid single point with band energies (44 atoms, 4 k-points, bands at 6 k-points): 13 min on 32 vCPUs (Intel Xeon).", "Together these used 8.9 vCPU-hours."]}}